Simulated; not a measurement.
{"formula": "C14H12F2N2O3", "space_group": "P-1", "property": "Bader charges", "method": {"name": "r²SCAN+rVV10, with Bader's analysis of the density", "program": "our DFT code", "known_error": "In our tests on over 100 crystals, our DFT code's and VASP's mean charges of an element differed by 0.01 e in the median, and by about 0.3 e at most, in perchlorates, where our DFT code's match a calculation with all the electrons."}, "notes": ["Sites are numbered by element in the order of the structure's list, and are given only where an element's atoms differ by 0.05 e or more.", "A Bader charge is not an oxidation state: in a salt it's usually smaller, and in an alloy it also counts how the atoms share the space.", "Our own script averages the atoms' charges, and gives any maximum of the density on a bond between two like atoms of a non-metal or metalloid to those atoms.", "The remaining notes are on the crystal's structure and ground state.", "In a crystal of molecules, the gap in r²SCAN+rVV10 was typically 35 to 45% narrower than by G₀W₀ in our tests."], "values": {"mean_charges_e": {"C": 0.36, "H": 0.23, "O": -1.25, "N": -1.29, "F": -0.69}, "charges_of_unlike_sites_e": {"C1": 0.48, "C2": -0.01, "C3": 0.02, "C4": 0.34, "C5": -0.02, "C6": 0.47, "C7": 1.77, "C8": 0.0, "C9": 0.03, "C10": -0.02, "C11": -0.01, "C12": 0.43, "C13": 1.52, "C14": -0.01, "H1": 0.1, "H2": 0.54, "H3": 0.09, "H4": 0.05, "H5": 0.49, "H6": 0.09, "H7": 0.53, "H8": 0.11, "H9": 0.53, "H10": 0.04, "H11": 0.08, "H12": 0.06, "N1": -1.23, "N2": -1.35}, "mean_basin_volumes_Å3": {"C": 10.0, "H": 5.2, "O": 17.1, "N": 13.0, "F": 15.2}}, "structure": {"cell": {"a": 6.542, "b": 9.35, "c": 11.635, "alpha": 66.03, "beta": 84.68, "gamma": 76.06}, "sites": [["C", "2i", 0.0143, 0.1773, 0.1053], ["C", "2i", 0.0548, 0.0846, 0.8032], ["C", "2i", 0.0738, 0.0186, 0.187], ["C", "2i", 0.1674, 0.7633, 0.9673], ["C", "2i", 0.2393, 0.0268, 0.8738], ["C", "2i", 0.2685, 0.2928, 0.4623], ["C", "2i", 0.2843, 0.4506, 0.7978], ["C", "2i", 0.2959, 0.8664, 0.9558], ["C", "2i", 0.3247, 0.2313, 0.3719], ["C", "2i", 0.3127, 0.8147, 0.5729], ["C", "2i", 0.3722, 0.7509, 0.4826], ["C", "2i", 0.4145, 0.3044, 0.5365], ["C", "2i", 0.4392, 0.3867, 0.7112], ["C", "2i", 0.4622, 0.8238, 0.6457], ["H", "2i", 0.0057, 0.2105, 0.7429], ["H", "2i", 0.0955, 0.5619, 0.1131], ["H", "2i", 0.2198, 0.9763, 0.2396], ["H", "2i", 0.1465, 0.8566, 0.5869], ["H", "2i", 0.177, 0.4115, 0.6253], ["H", "2i", 0.2026, 0.229, 0.3162], ["H", "2i", 0.2539, 0.5286, 0.9947], ["H", "2i", 0.2562, 0.7401, 0.4283], ["H", "2i", 0.3553, 0.5713, 0.1017], ["H", "2i", 0.3398, 0.1071, 0.8659], ["H", "2i", 0.4388, 0.8194, 1.0117], ["H", "2i", 0.4136, 0.873, 0.7162], ["O", "2i", 0.0924, 0.4698, 0.7804], ["O", "2i", 0.3697, 0.4712, 0.8803], ["O", "2i", 0.3699, 0.6493, 0.2723], ["N", "2i", 0.2191, 0.5956, 0.0507], ["N", "2i", 0.3353, 0.3707, 0.6235], ["F", "2i", 0.0622, 0.3454, 0.4827], ["F", "2i", 0.1383, 0.2793, 0.0924]], "relaxed_in": "r²SCAN+rVV10", "starting_structure": "a measured one from the Crystallography Open Database"}, "ground_state": {"method": "r²SCAN+rVV10", "program": "our DFT code", "energy_above_hull_meV_per_atom": 252, "magnetic_order": "none"}, "notes_on_the_results": {"notes": ["The remaining notes are on the crystal's structure and ground state.", "Its volume ends 8% smaller than in the measured structure from which it began. The calculation leaves out thermal and zero-point expansion."]}, "run_times": {"this_property": ["Our DFT code, r²SCAN+rVV10 single point with Bader charges (66 atoms, 72 k-points): 43 s on 16 vCPUs (Intel Xeon)."]}}